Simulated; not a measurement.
{"title": "CH₃* + H* → CH₄(g), at two bonded surface atoms (In–CH₃ and N–H) on GaN(10-10)", "sort": "recombinative desorption", "process": "epitaxy on GaN from the vapour, or its doping, pretreatment or contamination", "equation": "CH₃* + H* → CH₄(g)", "surface": "GaN(10-10): the unreconstructed m-plane. It is clean but for the reacting site. The site is two bonded surface atoms (In and N), of which the first bears CH₃ and the second H. In the equation, * marks a group on the surface.", "series": [{"series": "recombinative desorption, as the site's atoms change (reaction: CH₃* + H* → CH₄(g); crystal: GaN; face: (10-10); cover of the other sites: none; site: two bonded surface atoms)", "what_changes": "the site's atoms", "here": "at two bonded surface atoms (In–CH₃ and N–H)"}, {"series": "recombinative desorption, as the reaction changes (crystal: GaN; face: (10-10); cover of the other sites: none; site: two bonded surface atoms; site's atoms: In and N)", "what_changes": "the reaction", "here": "CH₃* + H* → CH₄(g), at two bonded surface atoms (In–CH₃ and N–H)"}], "method": {"slab": "The slab has 6 atomic layers, and was built at the bulk's r²SCAN+rVV10 lattice constants. Its lowest two layers are held, as is the underside's ending of H. The top's reconstruction and cover were chosen, and weren't tested against others. For this record DFT relaxed all but the 48 held atoms of the slab's 117 (Ga₄₇InCH₂₀N₄₈), in a periodic cell of 12.71 by 10.35 Å at 90° (1.32 nm²) that is 25 Å high.", "dft": "Plane-wave PAW DFT in our DFT code, with a cutoff of 510 eV (around which the plane waves fade out), a 2×2 mesh of k-points shifted from Γ by 0.5 and 0.5 of a step, Gaussian smearing of 0.02 eV and a dipole correction. Each gas is one molecule in a box, at the same cutoff. Structures were converged on r²SCAN+rVV10's own forces, to 0.03 eV/Å unless a doubt says otherwise, by our optimiser, in which a learned potential only chooses the next point. Each energy is then a single point with a search for lower electronic states, magnetic ones included. The values in HSE06-D3(BJ), rev-vdW-DF2, RPBE and ωB97M-V are such single points on r²SCAN+rVV10's structures, and not those methods' own minima or saddles. RPBE has no dispersion term, so can put a state that dispersion binds, as it does a large adsorbed molecule, far too high.", "search": "Paths were searched with the potential PET-MAD (PET-MAD-S 1.6, learned from r²SCAN without spin), with D3(BJ) added. From 1 choice of reacting atoms it relaxed 95 poses with the bonds half made, tried to climb from 1 of them to saddles, and drove the bonds from 10 other starts, and found 11 paths, repeats included. 2 of the lowest paths were then tried in DFT. The record gives one that runs downhill from the gas if there is one, and otherwise the lowest, preferring those without side reactions. Each saddle has a negative curvature in DFT, and was followed down on both sides. A lower path, or another reaction altogether, may exist.", "zero_point_terms": "They are harmonic, from the vibrations of 11 atoms at and around the reacting bonds, with all the others held. Each is for r²SCAN+rVV10's own states, and needn't suit a method whose value is between others.", "warnings": "The optimiser's points go through the program's interface for dynamics, which can warn of a trajectory's energy whenever the search jumps to an unrelated structure. A real change of electronic state at a given structure shows against its single point, and is then listed as a doubt."}, "known_errors": ["This sort of step missed our check against measurements. Against 6 measured barriers to the desorption of H₂ from Si, Ge and diamond, and of HCl and HBr from Ge, with zero-point terms added and the lowest of our mechanisms for each, r²SCAN+rVV10 was off by 0.33 eV on average (15% of their mean size), and too high in 4. On the same structures the error was 0.34 eV (15%) in HSE06-D3(BJ), 0.43 eV (19%) in rev-vdW-DF2, 0.49 eV (21%) in RPBE. Of 8 differences over 0.3 eV between those cases, r²SCAN+rVV10 had the right sign in 8, and was off by 0.63 eV (39%) on average. Most of the references rest on desorption peaks with an assumed prefactor, and are uncertain by about 15%. The largest misses, on diamond, are each for one mechanism. ", "In 94 random steps of this kind, a second search with two to four times the tries found a path more than 0.1 eV lower, or one with no barrier, in 6, where barriers averaged 1.0 eV. Six slower ones hadn't ended, and neither search can find a mechanism that wasn't among its routes.", "On our structures, mostly of non-metals, VASP's single points repeated 133 of r²SCAN+rVV10's barriers to 0.008 eV on average (1% of their mean size), and 159 reaction energies to 0.012 eV (1%). A finer k-mesh moved such values by under 0.01 eV on average (under 1%), and by 0.17 eV at most.", "Energies are electronic ones, extrapolated to no smearing, with no zero-point, thermal or entropy terms and no spin–orbit coupling. They hold for this slab and coverage, and the slab's size wasn't varied for this case."], "reacting_bonds": {"site_and_mechanism": "the two groups join and leave", "bonds_to_form": ["C114–H113"], "bonds_to_break": ["In2–C114", "N6–H113"]}, "outcome": "One saddle was found on the path.", "values": [{"quantity": "barrier", "definition": "The energy of the saddle less that of the surface before the step.", "eV": {"r²SCAN+rVV10": 2.63, "HSE06-D3(BJ)": 2.71, "rev-vdW-DF2": 2.56, "RPBE": 2.61, "ωB97M-V": 2.89}, "agreement": "The slab's 4 methods with dispersion span 0.33 eV, or 13% of r²SCAN+rVV10's value.", "zero_point_term_to_add_eV": {"r²SCAN+rVV10": -0.15}}, {"quantity": "reverse barrier", "definition": "The energy of the saddle less that of the path's end.", "eV": {"r²SCAN+rVV10": 1.04, "HSE06-D3(BJ)": 1.02, "rev-vdW-DF2": 1.05, "RPBE": 1.12, "ωB97M-V": 1.14}, "agreement": "The slab's 4 methods with dispersion span 0.12 eV, or 12% of r²SCAN+rVV10's value.", "zero_point_term_to_add_eV": {"r²SCAN+rVV10": -0.12}}, {"quantity": "reaction energy", "definition": "The energy of the products apart less that of the surface before the step. It's negative where the step releases energy. The surface after is the lowest of 2 relaxed forms.", "eV": {"r²SCAN+rVV10": 1.9, "HSE06-D3(BJ)": 2.02, "rev-vdW-DF2": 1.72, "RPBE": 1.41, "ωB97M-V": 2.08}, "agreement": "The slab's 4 methods with dispersion agree on the sign, and span 0.36 eV, or 19% of r²SCAN+rVV10's value. RPBE, without dispersion, has the same sign as r²SCAN+rVV10.", "zero_point_term_to_add_eV": {"r²SCAN+rVV10": -0.07}}, {"quantity": "reaction energy before anything leaves", "definition": "The energy of the path's end less that of the surface before the step.", "eV": {"r²SCAN+rVV10": 1.59, "HSE06-D3(BJ)": 1.69, "rev-vdW-DF2": 1.51, "RPBE": 1.49, "ωB97M-V": 1.74}, "agreement": "The slab's 4 methods with dispersion agree on the sign, and span 0.23 eV, or 14% of r²SCAN+rVV10's value. RPBE, without dispersion, has the same sign as r²SCAN+rVV10.", "zero_point_term_to_add_eV": {"r²SCAN+rVV10": -0.04}}, {"quantity": "desorption energy of what leaves", "definition": "The energy of the products apart less that of the path's end. It includes the surface's relaxation afterwards, and no barrier to it was searched for.", "eV": {"r²SCAN+rVV10": 0.31, "HSE06-D3(BJ)": 0.33, "rev-vdW-DF2": 0.21, "RPBE": -0.08, "ωB97M-V": 0.34}, "agreement": "The slab's 4 methods with dispersion agree on the sign, and span 0.13 eV, or 42% of r²SCAN+rVV10's value. RPBE, without dispersion, has the opposite sign to r²SCAN+rVV10.", "zero_point_term_to_add_eV": {"r²SCAN+rVV10": -0.03}}], "rate_constants": {"about": "log₁₀ of rates in s⁻¹ over one saddle at one site, by harmonic transition-state theory. Each takes its method's energies, and r²SCAN+rVV10's quantum vibrations of the atoms that the zero-point terms cover, with those under 50 cm⁻¹ raised to that. The spread is that of the methods with dispersion. It isn't the whole error, since tunnelling, other paths, anharmonic motion and the other atoms' entropy are left out. None is given where a barrier is too low for the theory, or from a molecule that the method binds by under 3kT. They haven't been checked against measurements, and aren't rates of growth or etching.", "tables": [{"of": "From the surface before the step over the saddle.", "rates": [{"celsius": 700, "log10_per_second": {"r²SCAN+rVV10": -0.1, "HSE06-D3(BJ)": -0.5, "rev-vdW-DF2": 0.2, "RPBE": 0.0, "ωB97M-V": -1.4}, "spread_in_decades": 1.6}, {"celsius": 900, "log10_per_second": {"r²SCAN+rVV10": 2.1, "HSE06-D3(BJ)": 1.8, "rev-vdW-DF2": 2.4, "RPBE": 2.2, "ωB97M-V": 1.0}, "spread_in_decades": 1.4}, {"celsius": 1100, "log10_per_second": {"r²SCAN+rVV10": 3.7, "HSE06-D3(BJ)": 3.4, "rev-vdW-DF2": 3.9, "RPBE": 3.8, "ωB97M-V": 2.8}, "spread_in_decades": 1.1}]}, {"of": "Backwards from the path's end over the saddle. The molecule can desorb instead, so this doesn't rank gases by how readily they react.", "rates": [{"celsius": 700, "log10_per_second": {"r²SCAN+rVV10": 6.9, "HSE06-D3(BJ)": 7.0, "rev-vdW-DF2": null, "RPBE": null, "ωB97M-V": 6.4}}, {"celsius": 900, "log10_per_second": {"r²SCAN+rVV10": null, "HSE06-D3(BJ)": null, "rev-vdW-DF2": null, "RPBE": null, "ωB97M-V": 7.3}}]}]}, "states": {"about": "All of these are r²SCAN+rVV10's, unless a key names another method. An atom's number is its place in the cell, and a bonded neighbour is any atom within about 1.3 times the sum of the covalent radii, which at a saddle can be a mere contact. Energies count from the surface before the step, with any arriving gas far away. An imaginary wavenumber is from DFT's curvature along a direction that the optimiser's model gave, so its size is a lower limit. Stiff vibrations are the harmonic ones above 1300 cm⁻¹, of the atoms around the reacting bonds alone. A slab's gap and edges are those of the whole thin slab at its k-points, surface states and underside included, so they aren't the material's own. Those points omit Γ, so they can overstate even the slab's gap, and serve only to compare states. Where a molecule has no bound empty level, its LUMO is a state of its box. The dipole is the whole cell's, and is positive where its positive end is on top.", "in_order": [{"state": "the surface before the step", "is": "a minimum", "energy_eV": 0.0, "lengths_Å": {"C114–H113": 3.42, "In2–C114": 2.15, "N6–H113": 1.02}, "stiff_vibrations_per_cm": [1453, 1457, 3038, 3124, 3148, 3443], "bonded_neighbours_Å": {"In2": "C114 2.15, N22 2.18, N23 2.18, N6 2.20", "N6": "H113 1.02, Ga27 1.92, Ga26 1.92, In2 2.20", "H113": "N6 1.02", "C114": "H115 1.09, H117 1.09, H116 1.09, In2 2.15"}, "bader_charges_e": {"In2": 1.5, "N6": -1.47, "H113": 0.34, "C114": -0.37}, "gap_eV": {"r²SCAN+rVV10": 2.7, "HSE06-D3(BJ)": 3.52}, "band_edges_from_the_vacuum_eV": {"r²SCAN+rVV10": {"highest_filled": -5.73, "lowest_empty": -3.03}, "HSE06-D3(BJ)": {"highest_filled": -6.16, "lowest_empty": -2.64}}, "dipole_e_Å": 0.29}, {"state": "the path's start", "is": "a minimum", "energy_eV": 0.0, "lengths_Å": {"C114–H113": 3.4, "In2–C114": 2.15, "N6–H113": 1.02}}, {"state": "the saddle", "is": "a saddle", "energy_eV": 2.63, "lengths_Å": {"C114–H113": 1.36, "In2–C114": 2.41, "N6–H113": 1.46}, "angles_deg": {"In2–C114–H113": 56, "N6–H113–C114": 163}, "imaginary_wavenumber_per_cm": 1546, "stiff_vibrations_per_cm": [1446, 1498, 1629, 2931, 3064, 3139], "bonded_neighbours_Å": {"In2": "H113 2.00, N23 2.10, N22 2.10, N6 2.12, C114 2.41", "N6": "Ga26 1.88, Ga27 1.88, In2 2.12", "H113": "C114 1.36, In2 2.00", "C114": "H117 1.09, H116 1.09, H115 1.11, H113 1.36, In2 2.41"}, "bader_charges_e": {"In2": 1.61, "N6": -1.59, "H113": 0.35, "C114": -0.42}, "gap_eV": {"r²SCAN+rVV10": 2.58, "HSE06-D3(BJ)": 3.4}, "dipole_e_Å": 0.37}, {"state": "the path's end", "is": "a minimum", "energy_eV": 1.59, "lengths_Å": {"C114–H113": 1.1, "In2–C114": 2.86, "N6–H113": 3.16}, "stiff_vibrations_per_cm": [1331, 1376, 1553, 1568, 2920, 3036, 3105, 3161], "bonded_neighbours_Å": {"In2": "N6 2.04, N22 2.11, N23 2.11", "N6": "Ga27 1.88, Ga26 1.88, In2 2.04", "H113": "C114 1.10", "C114": "H117 1.09, H116 1.09, H113 1.10, H115 1.10"}, "bader_charges_e": {"In2": 1.54, "N6": -1.54, "H113": -0.01, "C114": -0.07}, "gap_eV": {"r²SCAN+rVV10": 2.57, "HSE06-D3(BJ)": 3.38}, "dipole_e_Å": 0.47}, {"state": "the surface after the step", "is": "a minimum", "bonded_neighbours_Å": {"In2": "N6 2.03, N22 2.11, N23 2.11", "N6": "Ga26 1.89, Ga27 1.89, In2 2.03"}, "bader_charges_e": {"In2": 1.47, "N6": -1.52}, "gap_eV": {"r²SCAN+rVV10": 2.19, "HSE06-D3(BJ)": 2.96}, "band_edges_from_the_vacuum_eV": {"r²SCAN+rVV10": {"highest_filled": -5.82, "lowest_empty": -3.63}, "HSE06-D3(BJ)": {"highest_filled": -6.2, "lowest_empty": -3.24}}, "dipole_e_Å": 0.23}, {"state": "the leaving gas", "is": "a molecule of CH₄", "lengths_Å": {"C114–H113": 1.09}, "bonded_neighbours_Å": {"H113": "C114 1.09", "C114": "H117 1.09, H115 1.09, H116 1.09, H113 1.09"}, "bader_charges_e": {"H113": -0.01, "C114": 0.02}, "homo_lumo_gap_eV": {"r²SCAN+rVV10": 9.74, "HSE06-D3(BJ)": 10.18}}]}, "structures": {"about": "Positions in Å of the reacting groups and the atoms that hold them, with the vacuum along +z. The slab is periodic in its plane, so two bonded atoms may be printed a cell apart. The minima and saddles are r²SCAN+rVV10's.", "the path's start": "In2 4.77 2.45 14.32; N6 4.77 4.61 13.93; N22 3.13 1.90 12.99; N23 6.40 1.90 12.99; Ga26 3.14 5.14 13.04; Ga27 6.39 5.14 13.04; H113 4.77 5.03 14.86; C114 4.78 2.01 16.42; H115 4.78 0.93 16.55; H116 5.67 2.44 16.88; H117 3.90 2.44 16.91", "the saddle": "In2 4.77 2.54 14.02; N6 4.77 4.66 13.99; N22 3.08 1.87 12.97; N23 6.45 1.87 12.97; Ga26 3.19 5.16 13.09; Ga27 6.34 5.16 13.09; H113 4.76 4.06 15.32; C114 4.76 3.17 16.34; H115 4.76 2.07 16.43; H116 5.65 3.50 16.87; H117 3.85 3.50 16.86", "the path's end": "In2 4.77 2.69 13.98; N6 4.77 4.73 14.02; N22 3.10 1.87 12.98; N23 6.43 1.87 12.98; Ga26 3.18 5.16 13.10; Ga27 6.35 5.16 13.10; H113 4.82 2.71 16.45; C114 4.79 1.63 16.64; H115 4.78 0.98 15.74; H116 5.68 1.37 17.20; H117 3.89 1.41 17.20"}, "run_times": ["relaxations with the learned potential PET-MAD and D3(BJ) (117 atoms): 36 s on 8 vCPUs (AMD EPYC).", "search for the step's paths with the learned potential PET-MAD and D3(BJ) (117 atoms): 876 s on 16 vCPUs (AMD EPYC).", "r²SCAN+rVV10 relaxation in our DFT code, with the learned potential PET-MAD choosing the steps, 3 runs (112 to 117 atoms): 86 to 201 s each on 16 vCPUs (AMD EPYC, Intel Xeon).", "r²SCAN+rVV10 single point in our DFT code, with a search for lower electronic states, 7 runs (112 to 117 atoms): 135 to 882 s each on 16 vCPUs (AMD EPYC, Intel Xeon).", "r²SCAN+rVV10 search for saddles and their ends in our DFT code, with the learned potential PET-MAD choosing the steps (117 atoms): 1,138 s on 16 vCPUs (AMD EPYC).", "r²SCAN+rVV10 relaxation of a molecule in our DFT code, with the learned potential PET-MAD choosing the steps (5 atoms): 22 s on 8 vCPUs (AMD EPYC).", "r²SCAN+rVV10 single point of a molecule in our DFT code, with a search for lower electronic states (5 atoms): 14 s on 8 vCPUs (AMD EPYC).", "rev-vdW-DF2 single point of a molecule in our DFT code, with a search for lower electronic states (5 atoms): 20 s on 8 vCPUs (Intel Xeon).", "RPBE single point of a molecule in our DFT code, with a search for lower electronic states (5 atoms): 73 s on 8 vCPUs (Intel Xeon).", "HSE06-D3(BJ) single point of a molecule in our DFT code, with a search for lower electronic states (5 atoms): 20 s on 8 vCPUs (Intel Xeon).", "ωB97M-V single point of a molecule in our DFT code, with a search for lower electronic states (5 atoms): 149 s on 8 vCPUs (Intel Xeon).", "rev-vdW-DF2 single point in our DFT code, with a search for lower electronic states (117 atoms): 177 s on 16 vCPUs (Intel Xeon).", "RPBE single point in our DFT code, with a search for lower electronic states (117 atoms): 67 s on 16 vCPUs (AMD EPYC).", "HSE06-D3(BJ) single point in our DFT code, with a search for lower electronic states (117 atoms): 29 s on one H100.", "ωB97M-V single point in our DFT code, with a search for lower electronic states (117 atoms): 72 s on one H100.", "rev-vdW-DF2 single points on 3 structures in our DFT code, with a search for lower electronic states (117 atoms): 346 s on 16 vCPUs (Intel Xeon).", "RPBE single points on 3 structures in our DFT code, with a search for lower electronic states (117 atoms): 329 s on 16 vCPUs (AMD EPYC).", "HSE06-D3(BJ) single points on 3 structures in our DFT code, with a search for lower electronic states (117 atoms): 96 s on one H100.", "ωB97M-V single points on 3 structures in our DFT code, with a search for lower electronic states (117 atoms): 193 s on one H100.", "r²SCAN+rVV10 force constants by finite differences in our DFT code, 4 runs (112 to 117 atoms): 432 to 1,799 s each on 16 vCPUs (AMD EPYC, Intel Xeon).", "r²SCAN+rVV10 force constants by finite differences in our DFT code (5 atoms): 92 s on 8 vCPUs (Intel Xeon)."]}